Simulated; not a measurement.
{"formula": "B4C", "space_group": "R-3m", "property": "the electronic and static permittivities, Born charges and optical vibrations at Γ", "method": {"name": "the dielectric response, starting from the crystal as relaxed in HSE06", "program": "our DFT code", "run_in": "HSE06", "as_run": ["Our DFT code calculated the response to a field and the vibrations at Γ by perturbation theory in HSE06, for the relaxed crystal. The force constants come from a coarser k-mesh than usual, and are corrected by the change that r²SCAN shows between the two."], "by_quantity": ["birefringence: HSE06, of the electrons alone, at long wavelengths; in size", "refractive index: HSE06, of the electrons alone, at long wavelengths"], "in_general": "Perturbation theory gives the electronic permittivity and, except in most magnets, the Born charges. Where it can't take the ground state's functional, another stands in. Harmonic vibrations give the ions' part. Against measurements, r²SCAN's electronic permittivity was typically 5% off (HSE06's 2%), at worst 31% high or 66% low, and the top frequency 3%. Across 120 crystals, r²SCAN's static permittivity was typically 4% off below 20, and 21% above. Our DFT code gives the electrons' response and force constants. A repeat uses VASP. Our own scripts take slopes where runs give only forces or Berry phases, impose symmetry and sum rules, find the modes, and apply Gonze and Lee's formulas.", "caveats": ["This is the ideal B₁₂(CCC) structure that was first published. Real boron carbide has mostly B₁₁C icosahedra and C–B–C chains, and a model of that is calculated apart."]}, "notes": ["Our DFT code calculated the response to a field and the vibrations at Γ by perturbation theory in HSE06, for the relaxed crystal. The force constants come from a coarser k-mesh than usual, and are corrected by the change that r²SCAN shows between the two."], "values": {"electronic_permittivity": 7.23, "static_permittivity": 8.1, "refractive_index": 2.689, "birefringence": 0.253, "lowest_optical_vibration_at_Γ_in_cm⁻¹": 440, "highest_vibration_at_Γ_without_the_longitudinal_shift_in_cm⁻¹": 1732, "highest_vibration_at_Γ_with_the_longitudinal_shift_in_cm⁻¹": 1797}, "structure": {"cell": {"a": 5.616, "c": 12.045}, "sites": [["B", "18h", 0.1079, 0.8921, 0.3862], ["B", "18h", 0.1659, 0.8341, 0.1403], ["C", "3a", 0, 0, 0], ["C", "6c", 0, 0, 0.1098]], "relaxed_in": "HSE06", "starting_structure": "a calculated one from the Materials Project"}, "notes_on_the_results": {"notes": ["Electronic permittivity ε∞, with the ions held: 6.77 in the plane of a and b and 8.15 along c, with a mean of 7.23. Well below the gap and above the vibrations, the mean gives a refractive index of 2.689, and the birefringence is 0.253, with the higher index for a field along c.", "Born charges in e, as means over directions: B1 −0.08 (principal values −0.28, −0.20 and +0.24), B2 +0.30 (principal values −0.33, −0.07 and +1.29), C1 +2.99 (principal values +1.29, +1.29 and +6.38), C2 −2.15 (principal values −2.86, −1.79 and −1.79).", "Static permittivity, with the ions free and the cell held: 7.36 in the plane of a and b and 9.70 along c, with a mean of 8.14. Of the 0.91 that the ions add to the mean, 0.22 comes from the vibration at 871 cm⁻¹ (kinetic energy 96% B), 0.20 from that at 1732 cm⁻¹ (97% C) and 0.18 from that at 1022 cm⁻¹ (86% B and 14% C). The polar vibrations' mean frequency, weighted by what each adds and taken over inverse squares, is 812 cm⁻¹.", "Optical vibrations at Γ, without the longitudinal shift, run from 440 to 1732 cm⁻¹, and number 42. The lowest one's kinetic energy is 71% C and 29% B, and the highest one's 97% C. With the field that a long polar wave brings, the highest frequency in any direction is 1797 cm⁻¹."]}, "run_times": {"this_calculation": ["Our DFT code, HSE06 DFPT Γ-point phonons with their ground state (15 atoms, 98 k-points): 8.1 min on 16 vCPUs (Intel Xeon).", "Our DFT code, r²SCAN DFPT Γ-point phonons with their ground state, 2 runs (15 atoms): 38 s (98 k-points) and 56 s (175 k-points) on 16 vCPUs (Intel Xeon).", "Our DFT code, HSE06 single point (15 atoms, 50 k-points): 36 s on 16 vCPUs (Intel Xeon).", "Our DFT code, HSE06 DFPT permittivity and Born charges with their ground state (15 atoms, 50 k-points, 144-point k-mesh for the field's response in a reduced basis, 3×3×3 k-mesh for the exact exchange in that response): 19 min on 16 vCPUs (Intel Xeon).", "Together these used 7.7 vCPU-hours."]}}